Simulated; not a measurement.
{"formula": "Cu2HgSiTe3S", "space_group": "Cm", "property": "point defect", "of": {"defect": "F on Te's site", "site": ["Te", "2a", 0.6353, 0, 0.1895]}, "method": {"name": "DD-RSH-CAM supercell at one k-point, with the atoms held where r²SCAN+rVV10 left them after a search in PBEsol, and corrected for its size", "program": "VASP 6.6.1, with our DFT code for the band gap and the permittivities, and pydefect 0.10.1 for the correction", "known_error": "Seventeen donors' levels were 0.19 eV from measured ones on average, but the six deeper than 0.1 eV were 0.4 off and the worst 1.7."}, "notes": ["Those differ slightly, which adds to the error of any difference between the runs, and can by itself fail a check.", "Charges from +1 to −1 were calculated, in a supercell of 48 atoms whose images lie 11.0 Å apart. There, at one mean-value k-point, away from Γ, VASP relaxed 13 defect structures with PBEsol, and then, with r²SCAN+rVV10, the best at each charge that the defect held. A relaxation stops, often at its first step in the second functional, once it is predicted to gain under 4 meV more in the first or 8 meV in the second, and that gain is counted. One that runs out of steps may have up to 50 meV left. The size correction (after Kumagai and Oba) uses a static permittivity of 12.1 to 16.6 by axis, from our DFT code's perturbation theory with r²SCAN. That functional gives this crystal a direct gap of only 0.38 eV, so the permittivity is a rough one, from a coarse k-mesh that avoids the points of high symmetry. Of two sites it is on the one that is lowest at a charge of +1, by 0.18 eV in PBEsol. Its other charges were started only there, and on another site its levels may differ.", "Only the nearest neighbours are listed, so longer bonds may be left out.", "The remaining notes are on the crystal's structure and ground state.", "r²SCAN+rVV10 puts Cu's and Ag's filled d levels too high, so such a compound's gap is typically 0.6 to 1.1 eV too narrow, and can close."], "caution": "Some of these results are doubtful; see the notes after them.", "values": {"host_band_gap_eV": 0.97}, "structure": {"cell": {"a": 8.411, "b": 8.466, "c": 7.002, "beta": 125.91}, "sites": [["Cu", "4b", 0, 0.2233, 0], ["Hg", "2a", 0.5018, 0, 0.4775], ["Si", "2a", 0.0093, 0, 0.455], ["Te", "2a", 0.6353, 0, 0.1895], ["Te", "4b", 0.1296, 0.2261, 0.7465], ["S", "2a", 0.0992, 0, 0.2227]], "relaxed_in": "r²SCAN+rVV10", "starting_structure": "a calculated one from the Open Quantum Materials Database"}, "ground_state": {"method": "r²SCAN+rVV10", "program": "our DFT code", "energy_above_hull_meV_per_atom": 45, "magnetic_order": "none"}, "notes_on_the_results": {"notes": ["VASP then ran DD-RSH-CAM on three of the defect's structures and on the perfect cell, with the atoms held. Those are the states that were stable in r²SCAN or might become so, and the hybrid hasn't tested any other charge. The valence-band top is the perfect cell's highest level, moved by r²SCAN's step from its k-point to the true top, and the gap of 1.0 eV is DD-RSH-CAM's by our DFT code. These values leave out spin–orbit coupling, which narrows the ground state's gap by 0.06 eV. DD-RSH-CAM's share of exact exchange falls from 100% at short range to 8% at long range, which is the inverse of the crystal's electronic permittivity, and is half way between at 0.4 Å. In our tests DD-RSH-CAM gives Cu₂O its measured gap, but makes those of CuCl, CuBr and CuI 0.5 to 0.8 eV too wide.", "As the Fermi level rises through the gap, the defect's charge seems to go from +1 to −1. (+1/−1) isn't settled: at a charge of 0, not every starting structure settled in the search for a distortion that traps its electron. Whatever that state's energy, the charges +1 and −1 cross 0.71 eV above the valence-band top and 0.26 eV below the conduction-band bottom, so the donor level is at least that deep. The charge of −1 may not be stable at all, since the state at a charge of 0 may lie lower.", "Counting from the valence-band top, the study from r²SCAN+rVV10's energies, in HSE06's gap of 0.8 eV, has (+1/−1) unsettled at 0.47 eV.", "At a charge of +1, it has 1 Si at 1.61 Å, where Te had 1 Si at 2.55 Å, 2 Cu at 2.60 Å and 1 Hg at 2.83 Å (of which 2 Cu are now 3.67 Å away and 1 Hg is now 3.93 Å away), and lies 1.0 Å off the site. At a charge of −1, it has 1 Si at 1.62 Å and 1 Hg at 2.66 Å, where Te had 1 Si at 2.55 Å, 2 Cu at 2.60 Å and 1 Hg at 2.83 Å (of which 2 Cu are now 3.45 to 3.49 Å away), and lies 1.3 Å off the site, and one Hg atom has moved 1.8 Å towards the defect's site.", "At a charge of −1, DD-RSH-CAM leaves a force of 0.9 eV/Å, net of any in the perfect cell, on an atom, so that state might gain up to some tenths of an eV by relaxing.", "Not every starting structure settled in the search for a distortion that traps an electron at a charge of +1, so a lower state at a charge of 0 may have been missed.", "These further numbers aren't settled. By DD-RSH-CAM's own states, at +1, 0 and −1, (+1/0) lies 0.05 eV inside the conduction band."]}, "run_times": {"this_property": ["Our DFT code, r²SCAN DFPT permittivity and Born charges with their ground state (8 atoms, 200 k-points, further k-points of its own for the field's response): 2.5 min on 16 vCPUs (AMD EPYC).", "Our DFT code, RPA@r²SCAN dielectric matrix at one q-point with its ground state (8 atoms, 4 k-points, 842 empty bands, 150 eV screening cutoff): 43 s on 16 vCPUs (AMD EPYC).", "Our DFT code, DD-RSH-CAM single point, 2 runs (8 atoms, 75 k-points): 56 s to 1.8 min each on 16 vCPUs.", "Our DFT code, DD-RSH-CAM's screened stand-in single point with band energies (8 atoms, 75 k-points, bands at 2 k-points): 84 s on 16 vCPUs (AMD EPYC).", "Our DFT code, r²SCAN single point, 2 runs (8 atoms): 10 s (48 k-points) and 29 s (200 k-points) on 4 vCPUs (AMD EPYC).", "Our DFT code, r²SCAN single point with band energies (8 atoms, 120 k-points, bands at 172 k-points): 16 s on 16 vCPUs (AMD EPYC).", "Our DFT code, r²SCAN single point with band energies (8 atoms, 120 k-points, bands at 10 k-points): 18 s on 4 vCPUs (AMD EPYC).", "Our DFT code, HSE06 single point with band energies, 2 runs (8 atoms, 75 k-points): 2.0 min (bands at 2 k-points) and 2.6 min (bands at 5 k-points) on 16 vCPUs (AMD EPYC).", "Our DFT code, HSE06 single point (8 atoms, 75 k-points): 38 s on 16 vCPUs (AMD EPYC).", "Our DFT code, r²SCAN single point with band energies (8 atoms, 100 k-points, bands at 4 k-points): 21 s on 4 vCPUs (Intel Xeon Platinum 8488C).", "Our DFT code, r²SCAN DFPT permittivity and Born charges with their ground state (8 atoms, 45 k-points): 9.5 min on 4 vCPUs (Intel Xeon 6975P-C).", "Our DFT code, r²SCAN DFPT Γ-point phonons with their ground state (8 atoms, 45 k-points): 36 min on 4 vCPUs (AMD EPYC 9R45).", "pydefect, finite-size charge corrections, 14 runs: 2 to 3 s each on 4 vCPUs, summing to 36 s.", "Its runs, timed or not, include those on the perfect crystal, and the semilocal search for the defect's structures."]}}